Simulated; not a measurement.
{"formula": "RbNaAgCl3", "space_group": "P2_1/m", "property": "spin–orbit splittings at the band edges", "method": {"name": "r²SCAN with spin–orbit coupling", "program": "dft", "known_error": "In our tests on 11 semiconductors with no atom heavier than tellurium, r²SCAN's split-off energies were typically 5% under the measured ones (in Carrier and Wei, arXiv:cond-mat/0403409), while its gaps are usually too narrow, and its spin splittings have had only one test against measurement (Sakano et al., arXiv:1205.3005)."}, "notes": ["The bands, and so the gap, were made self-consistent with spin–orbit coupling, with no atom moved.", "The crystal has an inversion, which with time reversal keeps every level twofold, so no band's spins are split.", "The remaining notes are on the crystal's structure and ground state.", "r²SCAN+rVV10 puts Cu's and Ag's filled d levels too high, so such a compound's gap is typically 1 to 2 eV too narrow, and can close."], "structure": {"cell": {"a": 8.348, "b": 4.207, "c": 9.562, "beta": 109.1}, "sites": [["Rb", "2e", 0.2272, 0.25, 0.2399], ["Na", "2e", 0.6677, 0.25, 0.1283], ["Ag", "2e", 0.1089, 0.25, 0.6008], ["Cl", "2e", 0.0971, 0.25, 0.863], ["Cl", "2e", 0.5238, 0.25, 0.8321], ["Cl", "2e", 0.7592, 0.25, 0.476]], "relaxed_in": "r²SCAN+rVV10", "starting_structure": "a calculated one from the Alexandria database"}, "values": {"r²SCAN_gap_without_the_coupling_eV": 3.03, "r²SCAN_gap_with_the_coupling_eV": 3.0, "valence_top_at": "Γ", "conduction_bottom_at": "Γ", "valence_spin_splitting_meV": 0, "valence_spin_splitting_coefficient_α_eV_Å": 0, "conduction_spin_splitting_meV": 0, "conduction_spin_splitting_coefficient_α_eV_Å": 0}, "ground_state": {"method": "r²SCAN+rVV10", "program": "dft", "energy_above_hull_meV_per_atom": 44, "magnetic_order": "none"}, "notes_on_the_results": {"notes": ["Without the coupling, neither edge is a threefold level that lies clear of the other bands, so no split-off energy is given."]}, "run_times": {"this_property": ["r²SCAN single point, 2 runs (12 atoms): 14 s (32 k-points) and 35 s (120 k-points) on 4 vCPUs (Intel Xeon).", "r²SCAN single point with band energies (12 atoms, 32 k-points, bands at 88 k-points): 11 s on 16 vCPUs (Intel Xeon).", "r²SCAN single point with band energies (12 atoms, 32 k-points, bands at 5 k-points): 12 s on 4 vCPUs (Intel Xeon).", "r²SCAN+SOC single point with band energies (12 atoms, 32 k-points, with a search for the band edges over many further k-points): 19 s on 16 vCPUs (Intel Xeon).", "Together these used 12 vCPU-minutes."]}}